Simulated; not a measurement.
{"formula": "LiZnVO4", "space_group": "Imma", "property": "band gap", "method": {"name": "HSE06, without phonons or spin–orbit coupling, but for the values that name the coupling", "program": "dft"}, "notes": ["Coordinates of k are in the reciprocal axes of the conventional cell."], "structure": {"cell": {"a": 5.79, "b": 5.929, "c": 8.193}, "sites": [["Li", "4c", 0.25, 0.25, 0.25], ["Zn", "4a", 0, 0, 0], ["V", "4e", 0, 0.25, 0.6228], ["O", "8h", 0, 0.0167, 0.743], ["O", "8i", 0.2489, 0.25, 0.5005]], "relaxed_in": "r²SCAN", "starting_structure": "a calculated one from the Alexandria database"}, "values": {"band_gap_eV": 4.26, "gap_type": "indirect", "valence_top_at": "Γ", "conduction_bottom_at": "zone-boundary point k = (0, 0, 1)", "least_direct_gap_eV": 4.3, "least_direct_gap_at": "Γ", "band_gap_with_spin_orbit_eV": 4.26}, "ground_state": {"method": "r²SCAN", "program": "dft", "energy_above_hull_meV_per_atom": 20, "band_gap_eV": 3.0, "magnetic_order": "none"}, "notes_on_the_results": {"notes": ["Spin–orbit coupling doesn't change the gap in r²SCAN on this structure, and so is taken not to change HSE06's.", "The remaining notes are on the crystal's structure and ground state.", "The crystal lies 20 meV per atom above another structure of this formula, one from the Materials Project in space group R3."], "on_the_method": {"known_error": "In our tests on 35 oxides of early transition metals to which it gave over 4 eV, HSE06's gap was always wider than the measured one, mostly an edge of absorption, by 1.0 eV on average."}}, "run_times": {"this_property": ["HSE06 single point with band energies (14 atoms, 48 k-points, bands at 4 k-points): 7 s on 16 vCPUs (AMD EPYC).", "r²SCAN+SOC single point with band energies (14 atoms, 4×4×4 k-mesh, with a search for the band edges over many further k-points): 9 s on 16 vCPUs (Intel Xeon).", "Together these used 4.3 vCPU-minutes.", "Of these, the runs added for a study of the band edges with spin–orbit coupling (methods run: r²SCAN+SOC) used 2.4 vCPU-minutes.", "A calculation may also rest on runs that weren't added for it."]}}